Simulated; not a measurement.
{"formula": "CoPd3Cu2", "space_group": "P4/mmm", "property": "surface energy and work function", "of": {"face": "(1 0 0)", "termination": "half a plane of CoCu2, with 3 Pd at 1.37 Å beneath it as cut"}, "method": {"name": "r²SCAN on a slab", "program": "dft", "known_error": "In our r²SCAN tests on four faces of Fe and Ni, work functions were 0.25 to 1.0 eV too low, and Fe's mean surface energy matched measurement; other magnets' are untested."}, "notes": ["The slab was started in the crystal's magnetic order, and no other was tried at the face.", "The surface stress is rough: in our test on one face of a metal, it went from 0.8 to 1.9 N/m with the mesh and the thickness.", "The moments are sizes, for each element's outermost atoms, however deep those lie. Each is within a sphere whose radius is about 0.4 of its atom's shortest bond, so a change in that bond at the face changes the value by that alone.", "The cut leaves half of one plane on each side, and a face that ends in a whole plane can have very different values.", "The slab is bare and stoichiometric. A learned potential (PET-OMat) chose its cut and starting positions, from which r²SCAN relaxed it, with its middle held. A reconstruction may have been missed, and no other thickness was tried.", "The remaining notes are on the crystal's structure and ground state.", "r²SCAN puts the magnetic metals Cr, Fe and Co too low in energy beside many of their compounds, so one that has been made can seem unstable, most of all where that element is among its competing phases.", "r²SCAN can give a metal moments that are too large, or that the real one lacks, and can choose the wrong order."], "caution": "Some of these results are doubtful; see the notes after them.", "structure": {"cell": {"a": 2.745, "c": 10.565}, "sites": [["Co", "1a", 0, 0, 0], ["Pd", "1d", 0.5, 0.5, 0.5], ["Pd", "2h", 0.5, 0.5, 0.1665], ["Cu", "2g", 0, 0, 0.3351]], "relaxed_in": "r²SCAN", "starting_structure": "a calculated one from the Alexandria database", "slab": {"atoms": 48, "thickness_A": 11.0, "surface_cell": {"a": 2.74, "b": 21.13, "gamma": 90.0}}}, "values": {"surface_energy_J_per_m2": 1.82, "work_function_eV": 4.56, "tensile_surface_stress_averaged_over_directions_N_per_m": 1.7, "outer_atoms_move_out_from_slab_middle_A": {"Co": -0.27, "Cu": -0.13}, "moment_within_spheres_of_topmost_atoms_μB": {"Co": 2.24}, "their_moment_within_spheres_in_the_crystal_μB": {"Co": 2.26}}, "ground_state": {"method": "r²SCAN", "program": "dft", "energy_above_hull_meV_per_atom": 34, "magnetic_order": "antiferromagnetic", "kind_of_order_is_decided_in_this_method": false}, "notes_on_the_results": {"notes": ["Those differ slightly, which adds to the error of any difference between the runs, and can by itself fail a check.", "The cut breaks 27.6 Pd–Cu (2.61 to 2.63 Å), 13.8 Co–Pd (2.62 Å), 10.3 Pd–Pd (2.74 Å), 6.9 Cu–Cu (2.74 Å) and 3.4 Co–Co (2.74 Å) bonds per nm², for the two new faces together.", "Another cut of this face gives 1.81 J/m², as the mean of its two sides.", "Another cut of this face gives 1.8 J/m².", "The remaining notes are on the crystal's structure and ground state.", "The magnetic order is undecided, since the lowest states are too close to rank with confidence."]}, "run_times": {"this_property": ["The learned potential PET-OMat, first guess at the structure, which DFT may not use (12 atoms): 8 s on 4 vCPUs (Intel Xeon).", "The learned potential PET-OMat, screening and relaxations of candidate slabs, 3 runs (at most 96 atoms): from 30 s (1 face) to 2.9 min (12 faces) on 16 vCPUs, summing to 4.3 min.", "r²SCAN relaxation in a fixed cell, 5 runs (spin-polarised, cell with vacuum): from 23 s (12 atoms, 196 k-points, 4 steps) to 14 min (48 atoms, 28 k-points, 5 steps) on 16 vCPUs, summing to 29 min.", "r²SCAN single point, 8 runs (spin-polarised): from 28 s (12 atoms, 400 k-points, cell with vacuum) to 16 min (48 atoms, 60 k-points, cell with vacuum) on 16 vCPUs, summing to 42 min.", "r²SCAN relaxation in a fixed cell (48 atoms, 28 k-points, spin-polarised, cell with vacuum, 4 steps): 43 min on 16 vCPUs (AMD EPYC).", "r²SCAN single point (48 atoms, 60 k-points, spin-polarised, cell with vacuum): 46 min on 16 vCPUs (AMD EPYC).", "Together these used 44 vCPU-hours.", "These runs were for 6 cuts of its faces together."]}}